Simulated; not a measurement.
{"material": "amorphous Si₀.₈In₀.₂O₁.₉ on 4H-SiC", "family": "amorphous insulators on GaN and silicon carbide", "design": {"channel": "4H-SiC", "host": "Si", "guest": "In", "share": 0.2, "nitrogen": 0}, "what": "one periodic stack of amorphous Si₀.₈In₀.₂O₁.₉ and 4H-SiC(0001), with two interfaces", "formula": "In8C120H24O88Si152", "method": "Quenched from the melt with the learned potential PET-MAD, and partly relaxed in r²SCAN with the channel's inner planes held. The barriers use this stack's line-up, HSE06 edges for the channel, and dielectric-dependent PBE0 edges for the vibrating glass. The channel is two mirrored halves, whose backs are capped with hydrogen and face each other across a gap.", "check_against_measurements": {"summary": "Barriers for holes were compared with 18 photoemission values from three groups, mostly of simple oxides on GaN. A change of insulator within one group's values was 0.63 eV off, against 1.03 eV for predicting no change, but among the metal oxides alone it was hardly better than predicting no change. Barriers for electrons failed the same check (1.6 eV off, no better than no change), and oxynitrides, the interface's own dipole and the other properties are unchecked.", "properties": {"barrier for holes": {"bar": "missed, with an error in a change of 0.63 eV, where 0.5 was allowed and predicting no change gives 1.03", "least_change_taken_as_resolved": "0.65 eV"}}, "failed": {"barrier for electrons": "an error in a change of 1.63 eV, against a bar of 0.50 and 1.60 for predicting no change"}}, "known_limit": "Against 12 measured cases on GaN and SiC, ten of this method's conduction edges were within about 0.8 eV, as often high as low. MgO's was about 3 eV too low, and that of an oxide of Al and Ti 1.5 eV too high. So a change in the barrier for electrons between insulators was no better than predicting none.", "caveats": ["By our own rule, a cell is partly crystallised if its cations' strongest Bragg peak is over half a perfect crystal's. Glassy ones have 0.15 to 0.4 of it, and some lie between.", "The hybrid's gaps of these glasses can miss those of real films by about 2 eV either way. Silica's is 9.9 eV against a measured 8.9 (Afanas'ev and Stesmans, 2000), and MgO's barriers on GaN are 2.3 eV for holes and 0.1 for electrons, against a measured 1.2 and 2.8 (Supardan and colleagues, 2019)."], "against_photoemission": "This very pair wasn't compared. In the check's SiO₂ on 4H-SiC, the insulator's conduction edge over the channel's valence edge is 0.13 eV above one group's measured value, and the barrier for holes is 0.88 eV above one group's measured value. This design may miss by another amount.", "quench_ps": 13.8, "partly_crystallised": false, "strongest_bragg_peak_of_the_cations": 0.203, "barriers_ev": {"electrons": 1.082, "holes": 2.873}, "r2scan_gap_at_one_k_point_ev": 0.002, "largest_force_left_ev_angstrom": 0.04, "structure_from_learned_potential": {"lattice_angstrom": [[9.228, 5.328, 0.0], [-9.228, 5.328, 0.0], [0.0, 0.0, 48.347]], "sites_fractional": [["Si", 0.0031, 0.5069, 0.5672], ["Si", 0.1652, 0.8403, 0.5668], ["Si", 0.0053, 0.0041, 0.5681], ["Si", 0.1731, 0.3366, 0.5686], ["Si", 0.3289, 0.6741, 0.5685], ["Si", 0.3408, 0.1702, 0.5692], ["Si", 0.5016, 0.5081, 0.5673], ["Si", 0.667, 0.8394, 0.5643], ["Si", 0.5038, 0.0069, 0.5672], ["Si", 0.6721, 0.3379, 0.5677], ["Si", 0.8256, 0.6719, 0.5675], ["Si", 0.8376, 0.1689, 0.5673], ["C", 0.1659, 0.6729, 0.5537], ["C", 0.3345, 0.0029, 0.5537], ["C", 0.1714, 0.1705, 0.5549], ["C", 0.3335, 0.5064, 0.555], ["C", 0.4975, 0.8363, 0.5539], ["C", 0.5047, 0.3403, 0.5551], ["C", 0.6645, 0.6704, 0.5521], ["C", 0.8385, 0.0046, 0.5536], ["C", 0.6725, 0.1726, 0.5538], ["C", 0.8356, 0.5071, 0.5549], ["C", 0.9967, 0.8353, 0.5541], ["C", 0.0045, 0.3383, 0.5551], ["Si", 0.1668, 0.668, 0.5149], ["Si", 0.3334, 0.0005, 0.5152], ["Si", 0.1676, 0.1672, 0.5156], ["Si", 0.3332, 0.5012, 0.5155], ["Si", 0.4985, 0.8332, 0.515], ["Si", 0.5007, 0.3343, 0.5156], ["Si", 0.6662, 0.6667, 0.5142], ["Si", 0.8349, 0.0011, 0.5148], ["Si", 0.6677, 0.1678, 0.515], ["Si", 0.8337, 0.5014, 0.5153], ["Si", 0.9991, 0.8336, 0.5151], ["Si", 0.001, 0.3341, 0.5155], ["C", 0.1667, 0.5, 0.5018], ["C", 0.3333, 0.8333, 0.5018], ["C", 0.1667, 1.0, 0.5018], ["C", 0.3333, 0.3333, 0.5018], ["C", 0.5, 0.6667, 0.5018], ["C", 0.5, 0.1667, 0.5018], ["C", 0.6667, 0.5, 0.5018], ["C", 0.8333, 0.8333, 0.5018], ["C", 0.6667, 1.0, 0.5018], ["C", 0.8333, 0.3333, 0.5018], ["C", 0.0, 0.6667, 0.5018], ["C", 0.0, 0.1667, 0.5018], ["Si", 0.1667, 0.5, 0.4627], ["Si", 0.3333, 0.8333, 0.4627], ["Si", 0.1667, 1.0, 0.4627], ["Si", 0.3333, 0.3333, 0.4627], ["Si", 0.5, 0.6667, 0.4627], ["Si", 0.5, 0.1667, 0.4627], ["Si", 0.6667, 0.5, 0.4627], ["Si", 0.8333, 0.8333, 0.4627], ["Si", 0.6667, 1.0, 0.4627], ["Si", 0.8333, 0.3333, 0.4627], ["Si", 0.0, 0.6667, 0.4627], ["Si", 0.0, 0.1667, 0.4627], ["C", 0.1667, 0.6667, 0.4496], ["C", 0.3333, 0.0, 0.4496], ["C", 0.1667, 0.1667, 0.4496], ["C", 0.3333, 0.5, 0.4496], ["C", 0.5, 0.8333, 0.4496], ["C", 0.5, 0.3333, 0.4496], ["C", 0.6667, 0.6667, 0.4496], ["C", 0.8333, 0.0, 0.4496], ["C", 0.6667, 0.1667, 0.4496], ["C", 0.8333, 0.5, 0.4496], ["C", 0.0, 0.8333, 0.4496], ["C", 0.0, 0.3333, 0.4496], ["Si", 0.1667, 0.6667, 0.4106], ["Si", 0.3333, 0.0, 0.4106], ["Si", 0.1667, 0.1667, 0.4106], ["Si", 0.3333, 0.5, 0.4106], ["Si", 0.5, 0.8333, 0.4106], ["Si", 0.5, 0.3333, 0.4106], ["Si", 0.6667, 0.6667, 0.4106], ["Si", 0.8333, 0.0, 0.4106], ["Si", 0.6667, 0.1667, 0.4106], ["Si", 0.8333, 0.5, 0.4106], ["Si", 0.0, 0.8333, 0.4106], ["Si", 0.0, 0.3333, 0.4106], ["C", 1.0, 0.5, 0.3977], ["C", 0.1667, 0.8333, 0.3977], ["C", 0.0, 0.0, 0.3977], ["C", 0.1667, 0.3333, 0.3977], ["C", 0.3333, 0.6667, 0.3977], ["C", 0.3333, 0.1667, 0.3977], ["C", 0.5, 0.5, 0.3977], ["C", 0.6667, 0.8333, 0.3977], ["C", 0.5, 1.0, 0.3977], ["C", 0.6667, 0.3333, 0.3977], ["C", 0.8333, 0.6667, 0.3977], ["C", 0.8333, 0.1667, 0.3977], ["Si", 1.0, 0.5, 0.3585], ["Si", 0.1667, 0.8333, 0.3585], ["Si", 0.0, 0.0, 0.3585], ["Si", 0.1667, 0.3333, 0.3585], ["Si", 0.3333, 0.6667, 0.3585], ["Si", 0.3333, 0.1667, 0.3585], ["Si", 0.5, 0.5, 0.3585], ["Si", 0.6667, 0.8333, 0.3585], ["Si", 0.5, 1.0, 0.3585], ["Si", 0.6667, 0.3333, 0.3585], ["Si", 0.8333, 0.6667, 0.3585], ["Si", 0.8333, 0.1667, 0.3585], ["C", 0.1667, 0.6667, 0.3455], ["C", 0.3333, 0.0, 0.3455], ["C", 0.1667, 0.1667, 0.3455], ["C", 0.3333, 0.5, 0.3455], ["C", 0.5, 0.8333, 0.3455], ["C", 0.5, 0.3333, 0.3455], ["C", 0.6667, 0.6667, 0.3455], ["C", 0.8333, 0.0, 0.3455], ["C", 0.6667, 0.1667, 0.3455], ["C", 0.8333, 0.5, 0.3455], ["C", 0.0, 0.8333, 0.3455], ["C", 0.0, 0.3333, 0.3455], ["H", 0.1667, 0.6667, 0.3233], ["H", 0.3333, 0.0, 0.3233], ["H", 0.1667, 0.1667, 0.3233], ["H", 0.3333, 0.5, 0.3233], ["H", 0.5, 0.8333, 0.3233], ["H", 0.5, 0.3333, 0.3233], ["H", 0.6667, 0.6667, 0.3233], ["H", 0.8333, 0.0, 0.3233], ["H", 0.6667, 0.1667, 0.3233], ["H", 0.8333, 0.5, 0.3233], ["H", 0.0, 0.8333, 0.3233], ["H", 0.0, 0.3333, 0.3233], ["Si", 0.9966, 0.4977, 0.0009], ["Si", 0.1665, 0.8303, 0.0015], ["Si", 0.0003, 0.9966, 0.0002], ["Si", 0.1621, 0.328, 0.0011], ["Si", 0.3273, 0.6587, 0.9989], ["Si", 0.3297, 0.162, 0.0], ["Si", 0.4928, 0.4948, 0.9981], ["Si", 0.6584, 0.8239, 0.9986], ["Si", 0.502, 0.0018, 0.9992], ["Si", 0.6691, 0.3378, 0.0006], ["Si", 0.8332, 0.6642, 0.0013], ["Si", 0.8289, 0.1636, 0.9989], ["C", 0.1643, 0.6636, 0.0134], ["C", 0.3348, 0.9984, 0.0135], ["C", 0.1644, 0.1619, 0.0141], ["C", 0.3303, 0.4962, 0.0138], ["C", 0.4966, 0.831, 0.0121], ["C", 0.4971, 0.3299, 0.0122], ["C", 0.6632, 0.662, 0.0125], ["C", 0.83, 0.995, 0.0113], ["C", 0.6662, 0.1677, 0.0131], ["C", 0.8329, 0.4998, 0.0152], ["C", 0.999, 0.8313, 0.0141], ["C", 0.9943, 0.3293, 0.0132], ["Si", 0.1665, 0.666, 0.052], ["Si", 0.3342, 0.0, 0.052], ["Si", 0.1665, 0.1659, 0.0522], ["Si", 0.3333, 0.4997, 0.0518], ["Si", 0.4993, 0.8328, 0.0513], ["Si", 0.4991, 0.3328, 0.0514], ["Si", 0.6655, 0.6657, 0.0515], ["Si", 0.8327, 0.999, 0.0512], ["Si", 0.6668, 0.1671, 0.0518], ["Si", 0.8333, 0.5, 0.0528], ["Si", 0.9998, 0.833, 0.0524], ["Si", 0.9986, 0.3325, 0.0519], ["C", 0.1667, 0.5, 0.065], ["C", 0.3333, 0.8333, 0.065], ["C", 0.1667, 1.0, 0.065], ["C", 0.3333, 0.3333, 0.065], ["C", 0.5, 0.6667, 0.065], ["C", 0.5, 0.1667, 0.065], ["C", 0.6667, 0.5, 0.065], ["C", 0.8333, 0.8333, 0.065], ["C", 0.6667, 1.0, 0.065], ["C", 0.8333, 0.3333, 0.065], ["C", 0.0, 0.6667, 0.065], ["C", 0.0, 0.1667, 0.065], ["Si", 0.1667, 0.5, 0.1042], ["Si", 0.3333, 0.8333, 0.1042], ["Si", 0.1667, 1.0, 0.1042], ["Si", 0.3333, 0.3333, 0.1042], ["Si", 0.5, 0.6667, 0.1042], ["Si", 0.5, 0.1667, 0.1042], ["Si", 0.6667, 0.5, 0.1042], ["Si", 0.8333, 0.8333, 0.1042], ["Si", 0.6667, 1.0, 0.1042], ["Si", 0.8333, 0.3333, 0.1042], ["Si", 0.0, 0.6667, 0.1042], ["Si", 0.0, 0.1667, 0.1042], ["C", 0.1667, 0.6667, 0.1172], ["C", 0.3333, 0.0, 0.1172], ["C", 0.1667, 0.1667, 0.1172], ["C", 0.3333, 0.5, 0.1172], ["C", 0.5, 0.8333, 0.1172], ["C", 0.5, 0.3333, 0.1172], ["C", 0.6667, 0.6667, 0.1172], ["C", 0.8333, 0.0, 0.1172], ["C", 0.6667, 0.1667, 0.1172], ["C", 0.8333, 0.5, 0.1172], ["C", 0.0, 0.8333, 0.1172], ["C", 0.0, 0.3333, 0.1172], ["Si", 0.1667, 0.6667, 0.1562], ["Si", 0.3333, 0.0, 0.1562], ["Si", 0.1667, 0.1667, 0.1562], ["Si", 0.3333, 0.5, 0.1562], ["Si", 0.5, 0.8333, 0.1562], ["Si", 0.5, 0.3333, 0.1562], ["Si", 0.6667, 0.6667, 0.1562], ["Si", 0.8333, 0.0, 0.1562], ["Si", 0.6667, 0.1667, 0.1562], ["Si", 0.8333, 0.5, 0.1562], ["Si", 0.0, 0.8333, 0.1562], ["Si", 0.0, 0.3333, 0.1562], ["C", 1.0, 0.5, 0.1691], ["C", 0.1667, 0.8333, 0.1691], ["C", 0.0, 0.0, 0.1691], ["C", 0.1667, 0.3333, 0.1691], ["C", 0.3333, 0.6667, 0.1691], ["C", 0.3333, 0.1667, 0.1691], ["C", 0.5, 0.5, 0.1691], ["C", 0.6667, 0.8333, 0.1691], ["C", 0.5, 1.0, 0.1691], ["C", 0.6667, 0.3333, 0.1691], ["C", 0.8333, 0.6667, 0.1691], ["C", 0.8333, 0.1667, 0.1691], ["Si", 1.0, 0.5, 0.2083], ["Si", 0.1667, 0.8333, 0.2083], ["Si", 0.0, 0.0, 0.2083], ["Si", 0.1667, 0.3333, 0.2083], ["Si", 0.3333, 0.6667, 0.2083], ["Si", 0.3333, 0.1667, 0.2083], ["Si", 0.5, 0.5, 0.2083], ["Si", 0.6667, 0.8333, 0.2083], ["Si", 0.5, 1.0, 0.2083], ["Si", 0.6667, 0.3333, 0.2083], ["Si", 0.8333, 0.6667, 0.2083], ["Si", 0.8333, 0.1667, 0.2083], ["C", 0.1667, 0.6667, 0.2214], ["C", 0.3333, 0.0, 0.2214], ["C", 0.1667, 0.1667, 0.2214], ["C", 0.3333, 0.5, 0.2214], ["C", 0.5, 0.8333, 0.2214], ["C", 0.5, 0.3333, 0.2214], ["C", 0.6667, 0.6667, 0.2214], ["C", 0.8333, 0.0, 0.2214], ["C", 0.6667, 0.1667, 0.2214], ["C", 0.8333, 0.5, 0.2214], ["C", 0.0, 0.8333, 0.2214], ["C", 0.0, 0.3333, 0.2214], ["H", 0.1667, 0.6667, 0.2435], ["H", 0.3333, 0.0, 0.2435], ["H", 0.1667, 0.1667, 0.2435], ["H", 0.3333, 0.5, 0.2435], ["H", 0.5, 0.8333, 0.2435], ["H", 0.5, 0.3333, 0.2435], ["H", 0.6667, 0.6667, 0.2435], ["H", 0.8333, 0.0, 0.2435], ["H", 0.6667, 0.1667, 0.2435], ["H", 0.8333, 0.5, 0.2435], ["H", 0.0, 0.8333, 0.2435], ["H", 0.0, 0.3333, 0.2435], ["Si", 0.6501, 0.6914, 0.6131], ["O", 0.2171, 0.0113, 0.6449], ["Si", 0.1683, 0.9866, 0.954], ["O", 0.9648, 0.5017, 0.7299], ["O", 0.5929, 0.8429, 0.688], ["O", 0.9865, 0.9017, 0.7545], ["O", 0.2378, 0.6171, 0.8239], ["O", 0.9949, 0.0508, 0.8823], ["O", 0.3412, 0.8287, 0.8904], ["O", 0.1949, 0.5457, 0.8929], ["O", 0.7333, 0.7649, 0.9175], ["O", 0.0294, 0.2058, 0.6444], ["In", 0.5692, 0.2792, 0.8566], ["O", 0.1433, 0.9609, 0.9219], ["O", 0.9385, 0.6778, 0.6888], ["Si", 0.6647, 0.092, 0.9443], ["Si", 0.9552, 0.6742, 0.6558], ["In", 0.6539, 0.9827, 0.817], ["O", 0.1053, 0.6815, 0.6454], ["Si", 0.3567, 0.6862, 0.8914], ["O", 0.2988, 0.6776, 0.6022], ["O", 0.2485, 0.6176, 0.7402], ["O", 0.9862, 0.361, 0.8242], ["O", 0.8952, 0.0802, 0.8368], ["O", 0.7509, 0.277, 0.7499], ["In", 0.9403, 0.9059, 0.9125], ["O", 0.6962, 0.346, 0.6011], ["Si", 0.5753, 0.297, 0.6821], ["O", 0.2572, 0.3547, 0.8048], ["O", 0.9773, 0.5004, 0.9676], ["O", 0.7191, 0.1672, 0.8429], ["O", 0.4, 0.268, 0.7743], ["Si", 0.0006, 0.0195, 0.8503], ["Si", 0.8414, 0.3376, 0.7211], ["O", 0.523, 0.0227, 0.9656], ["O", 0.2391, 0.9914, 0.7849], ["Si", 0.2866, 0.3306, 0.7725], ["O", 0.6118, 0.7247, 0.6438], ["O", 0.8587, 0.5311, 0.9214], ["O", 0.1329, 0.2252, 0.7589], ["Si", 0.3825, 0.4131, 0.6862], ["O", 0.4648, 0.8926, 0.6487], ["O", 0.9364, 0.8434, 0.8463], ["O", 0.719, 0.3303, 0.6992], ["Si", 0.4039, 0.722, 0.833], ["O", 0.1853, 0.3227, 0.9127], ["O", 0.7561, 0.0113, 0.6482], ["Si", 0.0292, 0.7705, 0.8333], ["O", 0.7441, 0.0703, 0.7811], ["O", 0.4119, 0.0866, 0.8711], ["O", 0.8408, 0.2929, 0.6426], ["Si", 0.7465, 0.3637, 0.6327], ["O", 0.1458, 0.3116, 0.9687], ["In", 0.0103, 0.1359, 0.7253], ["O", 0.6388, 0.8023, 0.9654], ["O", 0.8427, 0.6531, 0.9677], ["Si", 0.0963, 0.5971, 0.7507], ["O", 0.5109, 0.0894, 0.7741], ["Si", 0.841, 0.5104, 0.9538], ["Si", 0.658, 0.1098, 0.7589], ["Si", 0.0884, 0.8628, 0.7723], ["O", 0.012, 0.7811, 0.8006], ["O", 0.4361, 0.3375, 0.8397], ["O", 0.3117, 0.6423, 0.9663], ["O", 0.3064, 0.1342, 0.9664], ["Si", 0.2834, 0.1222, 0.7068], ["O", 0.1944, 0.3393, 0.6021], ["Si", 0.3863, 0.5964, 0.7339], ["O", 0.2909, 0.279, 0.708], ["O", 0.6235, 0.0113, 0.7313], ["O", 0.0155, 0.5173, 0.6012], ["O", 0.5239, 0.0191, 0.5995], ["Si", 0.1539, 0.6024, 0.6225], ["O", 0.4547, 0.6837, 0.9181], ["Si", 0.0912, 0.9275, 0.6227], ["O", 0.109, 0.025, 0.7023], ["Si", 0.6461, 0.8826, 0.7188], ["O", 0.0568, 0.5361, 0.7824], ["O", 0.3573, 0.1677, 0.6016], ["O", 0.9578, 0.2998, 0.877], ["O", 0.9185, 0.2495, 0.7112], ["O", 0.176, 0.8521, 0.8513], ["O", 0.2087, 0.3564, 0.8575], ["In", 0.2993, 0.4667, 0.9438], ["O", 0.5146, 0.5393, 0.6011], ["In", 0.778, 0.3649, 0.8942], ["O", 0.5432, 0.741, 0.7378], ["O", 0.3231, 0.0711, 0.7353], ["In", 0.4109, 0.0413, 0.6309], ["O", 0.8053, 0.147, 0.9655], ["O", 0.6676, 0.8347, 0.5976], ["O", 0.5443, 0.4312, 0.6859], ["Si", 0.3738, 0.1101, 0.7669], ["O", 0.6947, 0.3702, 0.9675], ["O", 0.1705, 0.8481, 0.9681], ["Si", 0.867, 0.1606, 0.6337], ["O", 0.6817, 0.214, 0.924], ["O", 0.3772, 0.5437, 0.7019], ["In", 0.942, 0.8198, 0.715], ["Si", 0.0668, 0.5297, 0.8155], ["O", 0.8546, 0.1596, 0.6004], ["O", 0.311, 0.3654, 0.6558], ["Si", 0.1812, 0.3475, 0.6355], ["Si", 0.3385, 0.9225, 0.8636], ["O", 0.4322, 0.6732, 0.8634], ["O", 0.3791, 0.4844, 0.757], ["O", 0.0202, 0.986, 0.9665], ["O", 0.4799, 0.4883, 0.9653], ["O", 0.9853, 0.5981, 0.8348], ["Si", 0.2715, 0.2905, 0.8342], ["O", 0.538, 0.7635, 0.8131], ["O", 0.1159, 0.7579, 0.7517], ["O", 0.9548, 0.8121, 0.6417], ["O", 0.0217, 0.0003, 0.602], ["O", 0.1576, 0.1141, 0.836], ["Si", 0.6184, 0.7987, 0.9318], ["Si", 0.893, 0.2314, 0.8452], ["O", 0.591, 0.2658, 0.6495], ["O", 0.7899, 0.6759, 0.6009], ["O", 0.8157, 0.5236, 0.6453], ["O", 0.152, 0.8464, 0.6007], ["O", 0.6514, 0.9605, 0.925], ["Si", 0.5978, 0.8692, 0.6548], ["Si", 0.1388, 0.3735, 0.8857], ["O", 0.4214, 0.1475, 0.6881], ["O", 0.8179, 0.9276, 0.7197], ["O", 0.4276, 0.8888, 0.8389], ["O", 0.1742, 0.4919, 0.642]]}, "structure_after_r2scan": {"lattice_angstrom": [[9.228, 5.328, 0.0], [-9.228, 5.328, 0.0], [0.0, 0.0, 48.347]], "sites_fractional": [["Si", 0.0038, 0.5041, 0.5669], ["Si", 0.1649, 0.8371, 0.5664], ["Si", 0.005, 0.0008, 0.5678], ["Si", 0.1738, 0.3342, 0.5684], ["Si", 0.3292, 0.6711, 0.568], ["Si", 0.3422, 0.1691, 0.5688], ["Si", 0.502, 0.5059, 0.5669], ["Si", 0.6674, 0.8372, 0.5642], ["Si", 0.5042, 0.0055, 0.5668], ["Si", 0.673, 0.3359, 0.5673], ["Si", 0.8265, 0.6694, 0.567], ["Si", 0.838, 0.166, 0.567], ["C", 0.1659, 0.6702, 0.5534], ["C", 0.3337, 0.9996, 0.5534], ["C", 0.1705, 0.1673, 0.5547], ["C", 0.3333, 0.5035, 0.5548], ["C", 0.4973, 0.8338, 0.5537], ["C", 0.5048, 0.3379, 0.5549], ["C", 0.6643, 0.6682, 0.5518], ["C", 0.8379, 0.0015, 0.5534], ["C", 0.6722, 0.1699, 0.5536], ["C", 0.8359, 0.5045, 0.5546], ["C", 0.9966, 0.8326, 0.5537], ["C", 0.0043, 0.335, 0.5549], ["Si", 0.1669, 0.6678, 0.5148], ["Si", 0.3336, 0.0004, 0.5149], ["Si", 0.1678, 0.1669, 0.5155], ["Si", 0.3335, 0.501, 0.5154], ["Si", 0.4987, 0.8332, 0.5149], ["Si", 0.501, 0.3344, 0.5155], ["Si", 0.6665, 0.6667, 0.514], ["Si", 0.8351, 0.0007, 0.5147], ["Si", 0.6681, 0.1675, 0.515], ["Si", 0.8342, 0.5014, 0.5152], ["Si", 0.9992, 0.8332, 0.5149], ["Si", 0.0013, 0.3338, 0.5154], ["C", 0.1667, 0.5, 0.5018], ["C", 0.3333, 0.8333, 0.5018], ["C", 0.1667, 1.0, 0.5018], ["C", 0.3333, 0.3333, 0.5018], ["C", 0.5, 0.6667, 0.5018], ["C", 0.5, 0.1667, 0.5018], ["C", 0.6667, 0.5, 0.5018], ["C", 0.8333, 0.8333, 0.5018], ["C", 0.6667, 1.0, 0.5018], ["C", 0.8333, 0.3333, 0.5018], ["C", 0.0, 0.6667, 0.5018], ["C", 0.0, 0.1667, 0.5018], ["Si", 0.1667, 0.5, 0.4627], ["Si", 0.3333, 0.8333, 0.4627], ["Si", 0.1667, 1.0, 0.4627], ["Si", 0.3333, 0.3333, 0.4627], ["Si", 0.5, 0.6667, 0.4627], ["Si", 0.5, 0.1667, 0.4627], ["Si", 0.6667, 0.5, 0.4627], ["Si", 0.8333, 0.8333, 0.4627], ["Si", 0.6667, 1.0, 0.4627], ["Si", 0.8333, 0.3333, 0.4627], ["Si", 0.0, 0.6667, 0.4627], ["Si", 0.0, 0.1667, 0.4627], ["C", 0.1667, 0.6667, 0.4496], ["C", 0.3333, 0.0, 0.4496], ["C", 0.1667, 0.1667, 0.4496], ["C", 0.3333, 0.5, 0.4496], ["C", 0.5, 0.8333, 0.4496], ["C", 0.5, 0.3333, 0.4496], ["C", 0.6667, 0.6667, 0.4496], ["C", 0.8333, 0.0, 0.4496], ["C", 0.6667, 0.1667, 0.4496], ["C", 0.8333, 0.5, 0.4496], ["C", 0.0, 0.8333, 0.4496], ["C", 0.0, 0.3333, 0.4496], ["Si", 0.1667, 0.6667, 0.4106], ["Si", 0.3333, 0.0, 0.4106], ["Si", 0.1667, 0.1667, 0.4106], ["Si", 0.3333, 0.5, 0.4106], ["Si", 0.5, 0.8333, 0.4106], ["Si", 0.5, 0.3333, 0.4106], ["Si", 0.6667, 0.6667, 0.4106], ["Si", 0.8333, 0.0, 0.4106], ["Si", 0.6667, 0.1667, 0.4106], ["Si", 0.8333, 0.5, 0.4106], ["Si", 0.0, 0.8333, 0.4106], ["Si", 0.0, 0.3333, 0.4106], ["C", 1.0, 0.5, 0.3977], ["C", 0.1667, 0.8333, 0.3977], ["C", 0.0, 0.0, 0.3977], ["C", 0.1667, 0.3333, 0.3977], ["C", 0.3333, 0.6667, 0.3977], ["C", 0.3333, 0.1667, 0.3977], ["C", 0.5, 0.5, 0.3977], ["C", 0.6667, 0.8333, 0.3977], ["C", 0.5, 1.0, 0.3977], ["C", 0.6667, 0.3333, 0.3977], ["C", 0.8333, 0.6667, 0.3977], ["C", 0.8333, 0.1667, 0.3977], ["Si", 1.0, 0.5, 0.3585], ["Si", 0.1667, 0.8333, 0.3585], ["Si", 0.0, 0.0, 0.3585], ["Si", 0.1667, 0.3333, 0.3585], ["Si", 0.3333, 0.6667, 0.3585], ["Si", 0.3333, 0.1667, 0.3585], ["Si", 0.5, 0.5, 0.3585], ["Si", 0.6667, 0.8333, 0.3585], ["Si", 0.5, 1.0, 0.3585], ["Si", 0.6667, 0.3333, 0.3585], ["Si", 0.8333, 0.6667, 0.3585], ["Si", 0.8333, 0.1667, 0.3585], ["C", 0.1667, 0.6667, 0.3455], ["C", 0.3333, 0.0, 0.3455], ["C", 0.1667, 0.1667, 0.3455], ["C", 0.3333, 0.5, 0.3455], ["C", 0.5, 0.8333, 0.3455], ["C", 0.5, 0.3333, 0.3455], ["C", 0.6667, 0.6667, 0.3455], ["C", 0.8333, 0.0, 0.3455], ["C", 0.6667, 0.1667, 0.3455], ["C", 0.8333, 0.5, 0.3455], ["C", 0.0, 0.8333, 0.3455], ["C", 0.0, 0.3333, 0.3455], ["H", 0.1667, 0.6667, 0.3233], ["H", 0.3333, 0.0, 0.3233], ["H", 0.1667, 0.1667, 0.3233], ["H", 0.3333, 0.5, 0.3233], ["H", 0.5, 0.8333, 0.3233], ["H", 0.5, 0.3333, 0.3233], ["H", 0.6667, 0.6667, 0.3233], ["H", 0.8333, 0.0, 0.3233], ["H", 0.6667, 0.1667, 0.3233], ["H", 0.8333, 0.5, 0.3233], ["H", 0.0, 0.8333, 0.3233], ["H", 0.0, 0.3333, 0.3233], ["Si", 0.9978, 0.4985, 0.0006], ["Si", 0.1677, 0.8316, 0.0012], ["Si", 0.0009, 0.9971, 0.9996], ["Si", 0.1619, 0.3282, 0.0005], ["Si", 0.3287, 0.6601, 0.9983], ["Si", 0.3311, 0.1632, 0.9999], ["Si", 0.4948, 0.4961, 0.9979], ["Si", 0.6598, 0.8249, 0.9983], ["Si", 0.5025, 0.0022, 0.9989], ["Si", 0.6699, 0.3386, 0.0002], ["Si", 0.8341, 0.6658, 0.0011], ["Si", 0.829, 0.1636, 0.9985], ["C", 0.1647, 0.6638, 0.013], ["C", 0.3352, 0.9985, 0.0133], ["C", 0.1645, 0.1619, 0.0137], ["C", 0.3297, 0.4953, 0.0135], ["C", 0.4967, 0.8307, 0.0117], ["C", 0.4975, 0.3301, 0.012], ["C", 0.6634, 0.6622, 0.0123], ["C", 0.8303, 0.995, 0.0109], ["C", 0.666, 0.1679, 0.0129], ["C", 0.833, 0.5001, 0.0149], ["C", 0.9994, 0.8316, 0.0138], ["C", 0.9939, 0.3292, 0.0128], ["Si", 0.1669, 0.6664, 0.0519], ["Si", 0.3346, 0.0004, 0.052], ["Si", 0.1667, 0.1662, 0.0521], ["Si", 0.3335, 0.4999, 0.0518], ["Si", 0.4995, 0.833, 0.0512], ["Si", 0.4996, 0.3331, 0.0515], ["Si", 0.6659, 0.6659, 0.0515], ["Si", 0.8331, 0.9992, 0.0511], ["Si", 0.6671, 0.1675, 0.0517], ["Si", 0.8338, 0.5003, 0.0527], ["Si", 0.0001, 0.8334, 0.0522], ["Si", 0.9988, 0.3327, 0.0518], ["C", 0.1667, 0.5, 0.065], ["C", 0.3333, 0.8333, 0.065], ["C", 0.1667, 1.0, 0.065], ["C", 0.3333, 0.3333, 0.065], ["C", 0.5, 0.6667, 0.065], ["C", 0.5, 0.1667, 0.065], ["C", 0.6667, 0.5, 0.065], ["C", 0.8333, 0.8333, 0.065], ["C", 0.6667, 1.0, 0.065], ["C", 0.8333, 0.3333, 0.065], ["C", 0.0, 0.6667, 0.065], ["C", 0.0, 0.1667, 0.065], ["Si", 0.1667, 0.5, 0.1042], ["Si", 0.3333, 0.8333, 0.1042], ["Si", 0.1667, 1.0, 0.1042], ["Si", 0.3333, 0.3333, 0.1042], ["Si", 0.5, 0.6667, 0.1042], ["Si", 0.5, 0.1667, 0.1042], ["Si", 0.6667, 0.5, 0.1042], ["Si", 0.8333, 0.8333, 0.1042], ["Si", 0.6667, 1.0, 0.1042], ["Si", 0.8333, 0.3333, 0.1042], ["Si", 0.0, 0.6667, 0.1042], ["Si", 0.0, 0.1667, 0.1042], ["C", 0.1667, 0.6667, 0.1172], ["C", 0.3333, 0.0, 0.1172], ["C", 0.1667, 0.1667, 0.1172], ["C", 0.3333, 0.5, 0.1172], ["C", 0.5, 0.8333, 0.1172], ["C", 0.5, 0.3333, 0.1172], ["C", 0.6667, 0.6667, 0.1172], ["C", 0.8333, 0.0, 0.1172], ["C", 0.6667, 0.1667, 0.1172], ["C", 0.8333, 0.5, 0.1172], ["C", 0.0, 0.8333, 0.1172], ["C", 0.0, 0.3333, 0.1172], ["Si", 0.1667, 0.6667, 0.1562], ["Si", 0.3333, 0.0, 0.1562], ["Si", 0.1667, 0.1667, 0.1562], ["Si", 0.3333, 0.5, 0.1562], ["Si", 0.5, 0.8333, 0.1562], ["Si", 0.5, 0.3333, 0.1562], ["Si", 0.6667, 0.6667, 0.1562], ["Si", 0.8333, 0.0, 0.1562], ["Si", 0.6667, 0.1667, 0.1562], ["Si", 0.8333, 0.5, 0.1562], ["Si", 0.0, 0.8333, 0.1562], ["Si", 0.0, 0.3333, 0.1562], ["C", 1.0, 0.5, 0.1691], ["C", 0.1667, 0.8333, 0.1691], ["C", 0.0, 0.0, 0.1691], ["C", 0.1667, 0.3333, 0.1691], ["C", 0.3333, 0.6667, 0.1691], ["C", 0.3333, 0.1667, 0.1691], ["C", 0.5, 0.5, 0.1691], ["C", 0.6667, 0.8333, 0.1691], ["C", 0.5, 1.0, 0.1691], ["C", 0.6667, 0.3333, 0.1691], ["C", 0.8333, 0.6667, 0.1691], ["C", 0.8333, 0.1667, 0.1691], ["Si", 1.0, 0.5, 0.2083], ["Si", 0.1667, 0.8333, 0.2083], ["Si", 0.0, 0.0, 0.2083], ["Si", 0.1667, 0.3333, 0.2083], ["Si", 0.3333, 0.6667, 0.2083], ["Si", 0.3333, 0.1667, 0.2083], ["Si", 0.5, 0.5, 0.2083], ["Si", 0.6667, 0.8333, 0.2083], ["Si", 0.5, 1.0, 0.2083], ["Si", 0.6667, 0.3333, 0.2083], ["Si", 0.8333, 0.6667, 0.2083], ["Si", 0.8333, 0.1667, 0.2083], ["C", 0.1667, 0.6667, 0.2214], ["C", 0.3333, 0.0, 0.2214], ["C", 0.1667, 0.1667, 0.2214], ["C", 0.3333, 0.5, 0.2214], ["C", 0.5, 0.8333, 0.2214], ["C", 0.5, 0.3333, 0.2214], ["C", 0.6667, 0.6667, 0.2214], ["C", 0.8333, 0.0, 0.2214], ["C", 0.6667, 0.1667, 0.2214], ["C", 0.8333, 0.5, 0.2214], ["C", 0.0, 0.8333, 0.2214], ["C", 0.0, 0.3333, 0.2214], ["H", 0.1667, 0.6667, 0.2435], ["H", 0.3333, 0.0, 0.2435], ["H", 0.1667, 0.1667, 0.2435], ["H", 0.3333, 0.5, 0.2435], ["H", 0.5, 0.8333, 0.2435], ["H", 0.5, 0.3333, 0.2435], ["H", 0.6667, 0.6667, 0.2435], ["H", 0.8333, 0.0, 0.2435], ["H", 0.6667, 0.1667, 0.2435], ["H", 0.8333, 0.5, 0.2435], ["H", 0.0, 0.8333, 0.2435], ["H", 0.0, 0.3333, 0.2435], ["Si", 0.6512, 0.6857, 0.6128], ["O", 0.2163, 0.0078, 0.6441], ["Si", 0.1737, 0.9896, 0.9538], ["O", 0.9725, 0.4806, 0.7276], ["O", 0.5875, 0.833, 0.6873], ["O", 0.9967, 0.9075, 0.7531], ["O", 0.2564, 0.6091, 0.8213], ["O", 0.9959, 0.0374, 0.8817], ["O", 0.3442, 0.8174, 0.8866], ["O", 0.2043, 0.5375, 0.89], ["O", 0.7353, 0.7671, 0.9164], ["O", 0.0297, 0.1964, 0.6433], ["In", 0.5881, 0.2655, 0.8532], ["O", 0.1512, 0.966, 0.9215], ["O", 0.9385, 0.6619, 0.6881], ["Si", 0.6634, 0.0904, 0.9441], ["Si", 0.9568, 0.6648, 0.6552], ["In", 0.6761, 0.9707, 0.8167], ["O", 0.108, 0.6751, 0.6447], ["Si", 0.3649, 0.6787, 0.8896], ["O", 0.2996, 0.6718, 0.6017], ["O", 0.2553, 0.6198, 0.7382], ["O", 0.0041, 0.3534, 0.822], ["O", 0.9051, 0.0707, 0.8354], ["O", 0.7552, 0.2618, 0.7486], ["In", 0.9445, 0.9063, 0.9144], ["O", 0.6974, 0.3407, 0.6005], ["Si", 0.577, 0.2823, 0.6817], ["O", 0.2662, 0.3415, 0.8044], ["O", 0.9781, 0.5014, 0.9671], ["O", 0.7352, 0.1672, 0.8397], ["O", 0.3951, 0.2487, 0.7711], ["Si", 0.0093, 0.0082, 0.85], ["Si", 0.8448, 0.317, 0.7197], ["O", 0.5218, 0.0211, 0.9652], ["O", 0.243, 0.9675, 0.7826], ["Si", 0.2866, 0.317, 0.772], ["O", 0.6149, 0.7179, 0.6436], ["O", 0.8594, 0.5356, 0.9215], ["O", 0.1304, 0.218, 0.7588], ["Si", 0.3819, 0.3963, 0.6862], ["O", 0.4637, 0.8802, 0.6468], ["O", 0.949, 0.8337, 0.8452], ["O", 0.7216, 0.3123, 0.6979], ["Si", 0.4218, 0.7118, 0.8314], ["O", 0.1965, 0.3187, 0.9121], ["O", 0.7544, 0.0039, 0.6474], ["Si", 0.0388, 0.7621, 0.8307], ["O", 0.7493, 0.0539, 0.7794], ["O", 0.4265, 0.0771, 0.8672], ["O", 0.844, 0.2874, 0.6416], ["Si", 0.7476, 0.3562, 0.632], ["O", 0.1441, 0.3107, 0.9681], ["In", 0.0025, 0.1087, 0.7274], ["O", 0.6406, 0.8019, 0.9649], ["O", 0.8439, 0.656, 0.9675], ["Si", 0.0977, 0.5857, 0.7487], ["O", 0.5156, 0.0789, 0.7726], ["Si", 0.842, 0.5132, 0.954], ["Si", 0.6616, 0.0952, 0.7581], ["Si", 0.0855, 0.8506, 0.7707], ["O", 0.0045, 0.7687, 0.7984], ["O", 0.4515, 0.3187, 0.8355], ["O", 0.3123, 0.6402, 0.9657], ["O", 0.3101, 0.1374, 0.9662], ["Si", 0.2833, 0.1032, 0.7055], ["O", 0.1969, 0.3335, 0.6017], ["Si", 0.3851, 0.584, 0.7332], ["O", 0.2932, 0.2607, 0.7074], ["O", 0.6255, 0.9966, 0.7305], ["O", 0.0181, 0.5114, 0.6007], ["O", 0.5195, 0.0158, 0.5993], ["Si", 0.1563, 0.5948, 0.6222], ["O", 0.4582, 0.6808, 0.9173], ["Si", 0.0894, 0.9203, 0.6223], ["O", 0.11, 0.0061, 0.7007], ["Si", 0.6454, 0.8665, 0.7181], ["O", 0.0696, 0.5321, 0.7807], ["O", 0.3591, 0.1619, 0.6011], ["O", 0.976, 0.2912, 0.8746], ["O", 0.9155, 0.2229, 0.7098], ["O", 0.196, 0.8499, 0.8447], ["O", 0.2334, 0.3503, 0.8573], ["In", 0.3011, 0.4645, 0.9436], ["O", 0.5152, 0.5353, 0.6005], ["In", 0.7722, 0.3687, 0.8952], ["O", 0.5443, 0.7244, 0.7366], ["O", 0.326, 0.0499, 0.7333], ["In", 0.4104, 0.0346, 0.6319], ["O", 0.8048, 0.1477, 0.965], ["O", 0.6655, 0.8279, 0.5975], ["O", 0.5446, 0.4156, 0.6852], ["Si", 0.3754, 0.0922, 0.765], ["O", 0.6953, 0.3718, 0.967], ["O", 0.1728, 0.8497, 0.9677], ["Si", 0.8674, 0.1531, 0.6333], ["O", 0.6791, 0.2106, 0.9234], ["O", 0.3748, 0.5266, 0.7013], ["In", 0.9476, 0.804, 0.7148], ["Si", 0.0844, 0.5229, 0.8138], ["O", 0.8534, 0.1514, 0.5999], ["O", 0.3115, 0.3533, 0.6554], ["Si", 0.1826, 0.3385, 0.6353], ["Si", 0.3519, 0.9134, 0.8596], ["O", 0.4466, 0.6661, 0.8623], ["O", 0.3743, 0.4712, 0.7562], ["O", 0.0228, 0.9874, 0.9656], ["O", 0.4811, 0.4872, 0.9649], ["O", 0.0018, 0.5921, 0.8322], ["Si", 0.2862, 0.2781, 0.8335], ["O", 0.5574, 0.7505, 0.812], ["O", 0.0919, 0.7369, 0.7482], ["O", 0.9556, 0.8026, 0.6413], ["O", 0.0199, 0.9931, 0.6016], ["O", 0.1661, 0.1034, 0.8356], ["Si", 0.6202, 0.7986, 0.9315], ["Si", 0.9084, 0.2269, 0.8437], ["O", 0.5927, 0.2558, 0.6486], ["O", 0.7906, 0.6723, 0.6002], ["O", 0.8173, 0.5172, 0.6438], ["O", 0.1509, 0.8412, 0.6001], ["O", 0.6501, 0.9591, 0.9246], ["Si", 0.598, 0.8602, 0.6544], ["Si", 0.1527, 0.3653, 0.8843], ["O", 0.4222, 0.131, 0.6861], ["O", 0.8148, 0.9047, 0.7178], ["O", 0.4475, 0.8802, 0.8362], ["O", 0.1761, 0.4833, 0.6414]]}, "definitions": "The barrier for holes is the channel's valence edge less the insulator's, and that for electrons is the insulator's conduction edge less the channel's. By our own rule, the glass's valence edge passes over one filled level for every 20 anions, which in oxides usually puts it 0.2 to 0.7 eV under the highest, and with nitrogen can put it further. Its conduction edge passes over up to as many empty levels that are spread over fewer than ten atoms.", "run_times": ["r²SCAN and HSE06 on the channel's crystal (8 atoms): 8 s on 16 vCPUs (Intel Xeon).", "melt, quench and vibrations of the glass with PET-MAD, 6 runs (116 atoms): 4,463 to 4,695 s each on 4 vCPUs (AMD EPYC).", "r²SCAN relaxation of the glass in the DFT code, 6 runs (116 atoms): 132 to 743 s each on 16 vCPUs (AMD EPYC, Intel Xeon).", "levels of the glass in the DFT code, once with HSE06 and twice with dielectric-dependent PBE0, 6 runs (116 atoms): 223 to 407 s each on 16 vCPUs (AMD EPYC).", "melt and quench of the insulator on the channel with PET-MAD, 10 runs (296 atoms): 887 to 1,722 s each on 16 vCPUs (AMD EPYC, Intel Xeon).", "r²SCAN relaxation of the stack in the DFT code, 10 runs (392 atoms): 212 to 530 s each on 16 vCPUs (AMD EPYC, Intel Xeon)."]}